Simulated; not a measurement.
{"formula": "CuMgScSe3", "space_group": "P2_1/m", "property": "elastic stiffness", "method": {"name": "r²SCAN, from the stresses under strains of about 1% with the atoms relaxed, at 0 K", "program": "dft", "known_error": "In our tests of r²SCAN on semiconductors and insulators without moments, the bulk modulus was typically 6% from the measured one (167 crystals), and the shear modulus 4%, mostly too high (57)."}, "notes": ["The constants are the independent ones, in Voigt's notation, with x along a and y in the plane of a and b.", "The first three moduli are a polycrystal's, as Hill's means of Reuss's and Voigt's bounds, and they give the sound speeds and the Debye temperature. The hydrostatic bulk modulus is a single crystal's, in the limit of zero pressure. The minimum conductivity is Cahill's estimate of what vibrations alone would carry in the same solid fully disordered, at high temperature, and isn't the crystal's.", "An elastically stable crystal can still have unstable vibrations.", "The remaining notes are on the crystal's structure and ground state.", "r²SCAN puts Cu's and Ag's filled d levels too high, so such a compound's gap is typically 0.6 to 1.1 eV too narrow, and can close."], "caution": "Some of these results are doubtful; see the notes after them.", "values": {"bulk_modulus_GPa": 61.5, "shear_modulus_GPa": 15.7, "young_modulus_GPa": 43.4, "poisson_ratio": 0.38, "elastically_stable": true, "elastic_constants_GPa": {"C11": 100, "C12": 30.3, "C13": 39.7, "C22": 144, "C23": 33.9, "C33": 106, "C44": 13.2, "C55": 32.0, "C66": 4.8, "C15": -1.8, "C25": -0.9, "C35": 0.3, "C46": 6.6}, "density_g_per_cm3": 5.01, "hydrostatic_bulk_modulus_GPa": 61.1, "bulk_modulus_bounds_GPa": [61.1, 62.0], "shear_modulus_bounds_GPa": [5.0, 26.4], "universal_anisotropy_index": 21, "bulk_over_shear_modulus": 3.92, "young_moduli_along_x_y_z_GPa": [82.9, 129, 86.8], "linear_compressibilities_along_x_y_z_per_TPa": [6.46, 4.27, 5.64], "longitudinal_sound_speed_km_per_s": 4.06, "transverse_sound_speed_km_per_s": 1.77, "mean_sound_speed_km_per_s": 2.0, "debye_temperature_K": 218, "minimum_lattice_thermal_conductivity_W_per_m_K": 0.57}, "structure": {"cell": {"a": 7.429, "b": 3.751, "c": 8.994, "beta": 102.03}, "sites": [["Cu", "2e", 0.0839, 0.25, 0.0802], ["Mg", "2e", 0.2103, 0.25, 0.7779], ["Sc", "2e", 0.6796, 0.25, 0.6749], ["Se", "2e", 0.0693, 0.25, 0.3443], ["Se", "2e", 0.5909, 0.25, 0.3542], ["Se", "2e", 0.7295, 0.25, 0.9814]], "relaxed_in": "r²SCAN", "starting_structure": "a calculated one from the Open Quantum Materials Database"}, "ground_state": {"method": "r²SCAN", "program": "dft", "energy_above_hull_meV_per_atom": 79, "magnetic_order": "none"}, "notes_on_the_results": {"notes": ["The crystal is so anisotropic that its polycrystal's shear modulus, and what follows from that, is only a rough guide. The stiffness against a strain in the proportions ε₄ = −0.6, ε₆ = 1 is so near zero that a small error could make the crystal unstable.", "With so soft a strain, the shear modulus, and all that follows from that, is rough."]}, "run_times": {"this_property": ["r²SCAN relaxation in a fixed cell for the elastic constants, 9 runs (12 atoms, 210 k-points): from 11 s (2 steps) to 52 s (6 steps) on 16 vCPUs, summing to 4.7 min.", "r²SCAN single point for the elastic constants (12 atoms, 210 k-points): 10 s on 16 vCPUs (Intel Xeon).", "Together these used 78 vCPU-minutes."]}}